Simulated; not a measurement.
{"series": "on hydroxylated α-Al₂O₃(0001), with 15.3 bridging OH per nm²: AlMe₃ monomer loses one Me after another, the first as it arrives from the gas", "what_changes": "the number of ligands already lost", "about": "These values are gathered from the members' own records, and the series may have further members that aren't given here. A pair of members is compared in the methods that have both. The methods disagree on it if two put it in opposite orders, each by more than any stated margin, and it's otherwise too close to tell if one is within that margin. Signs are counted likewise. A percentage is null where the mean size is within the margin. Agreement between methods doesn't show that they're right.", "quantities": [{"quantity": "the barrier from the lowest earlier minimum on the surface to the saddle, in eV", "methods_and_checks": ["Plane-wave PAW DFT on slabs in the DFT code, with no zero-point terms. A learned potential proposed the structures, r²SCAN+rVV10 converged them, and any other method is a single point on those. This sort of step missed our check against measurements. Against 4 measured apparent activation energies, of silanes with silica's OH and of water with Al–CH₃, with zero-point terms added, r²SCAN+rVV10 was off by 0.27 eV on average (31% of their mean size), and too low in 2. On the same structures the error was 0.26 eV (30%) in HSE06-D3(BJ), 0.28 eV (33%) in rev-vdW-DF2, 0.48 eV (56%) in RPBE. Of 5 differences over 0.3 eV between those cases, r²SCAN+rVV10 had the right sign in 3, and was off by 0.45 eV (55%) on average. One reference was measured in supercritical CO₂, and one is our slope through two measured rates. No barrier of a metal precursor, or on a nitride, was checked. As a rough test of energies, one molecule's ligand exchanges in r²SCAN+rVV10 released this share of a whole cycle's measured heat, which includes the film's condensation: 72% for Al₂O₃. RPBE has no dispersion term, so can put a state that dispersion binds, as it does a large adsorbed molecule, far too high. The methods' agreement is therefore also counted without it."], "members": [{"member": "0", "r²SCAN+rVV10": 0.84, "HSE06-D3(BJ)": 0.86, "rev-vdW-DF2": 0.83, "RPBE": 1.06, "ωB97M-V": 0.96}, {"member": "1", "r²SCAN+rVV10": 0.75, "HSE06-D3(BJ)": 0.8, "rev-vdW-DF2": 0.73, "RPBE": 0.77, "ωB97M-V": 0.88}, {"member": "2", "r²SCAN+rVV10": 1.04, "HSE06-D3(BJ)": 1.08, "rev-vdW-DF2": 1.02, "RPBE": 1.13, "ωB97M-V": 1.23}], "agreement": {"margin": 0.03, "all methods but RPBE": {"on_each_member's_sign": {"agree": 3, "disagree": 0}, "on_each_pair's_order": {"agree": 3, "disagree": 0}}, "all methods": {"on_each_member's_sign": {"agree": 3, "disagree": 0}, "on_each_pair's_order": {"agree": 3, "disagree": 0}}, "HSE06-D3(BJ) against r²SCAN+rVV10": {"on_each_member's_sign": {"agree": 3, "disagree": 0}, "on_each_pair's_order": {"agree": 3, "disagree": 0}, "mean_difference": 0.0367, "mean_absolute_difference_as_percent_of_the_mean_size": 4.2, "mean_absolute_difference_in_changes_between_members_as_percent_of_their_mean_size": 10.3}, "rev-vdW-DF2 against r²SCAN+rVV10": {"on_each_member's_sign": {"agree": 3, "disagree": 0}, "on_each_pair's_order": {"agree": 3, "disagree": 0}, "mean_difference": -0.0167, "mean_absolute_difference_as_percent_of_the_mean_size": 1.9, "mean_absolute_difference_in_changes_between_members_as_percent_of_their_mean_size": 3.4}, "ωB97M-V against r²SCAN+rVV10": {"on_each_member's_sign": {"agree": 3, "disagree": 0}, "on_each_pair's_order": {"agree": 3, "disagree": 0}, "mean_difference": 0.147, "mean_absolute_difference_as_percent_of_the_mean_size": 16.7, "mean_absolute_difference_in_changes_between_members_as_percent_of_their_mean_size": 24.1}, "RPBE against r²SCAN+rVV10": {"on_each_member's_sign": {"agree": 3, "disagree": 0}, "on_each_pair's_order": {"agree": 3, "disagree": 0}, "mean_difference": 0.11, "mean_absolute_difference_as_percent_of_the_mean_size": 12.5, "mean_absolute_difference_in_changes_between_members_as_percent_of_their_mean_size": 69.0}}}, {"quantity": "the largest rise on the whole way from the reactants to the products, any desorption included, in eV", "methods_and_checks": ["Plane-wave PAW DFT on slabs in the DFT code, with no zero-point terms. A learned potential proposed the structures, r²SCAN+rVV10 converged them, and any other method is a single point on those. This sort of step missed our check against measurements. Against 4 measured apparent activation energies, of silanes with silica's OH and of water with Al–CH₃, with zero-point terms added, r²SCAN+rVV10 was off by 0.27 eV on average (31% of their mean size), and too low in 2. On the same structures the error was 0.26 eV (30%) in HSE06-D3(BJ), 0.28 eV (33%) in rev-vdW-DF2, 0.48 eV (56%) in RPBE. Of 5 differences over 0.3 eV between those cases, r²SCAN+rVV10 had the right sign in 3, and was off by 0.45 eV (55%) on average. One reference was measured in supercritical CO₂, and one is our slope through two measured rates. No barrier of a metal precursor, or on a nitride, was checked. As a rough test of energies, one molecule's ligand exchanges in r²SCAN+rVV10 released this share of a whole cycle's measured heat, which includes the film's condensation: 72% for Al₂O₃. RPBE has no dispersion term, so can put a state that dispersion binds, as it does a large adsorbed molecule, far too high. The methods' agreement is therefore also counted without it."], "members": [{"member": "0", "r²SCAN+rVV10": 0.84, "HSE06-D3(BJ)": 0.86, "rev-vdW-DF2": 0.83, "RPBE": 1.06, "ωB97M-V": 0.96}, {"member": "1", "r²SCAN+rVV10": 0.75, "HSE06-D3(BJ)": 0.8, "rev-vdW-DF2": 0.73, "RPBE": 0.77, "ωB97M-V": 0.88}, {"member": "2", "r²SCAN+rVV10": 1.04, "HSE06-D3(BJ)": 1.08, "rev-vdW-DF2": 1.02, "RPBE": 1.13, "ωB97M-V": 1.23}], "agreement": {"margin": 0.03, "all methods but RPBE": {"on_each_member's_sign": {"agree": 3, "disagree": 0}, "on_each_pair's_order": {"agree": 3, "disagree": 0}}, "all methods": {"on_each_member's_sign": {"agree": 3, "disagree": 0}, "on_each_pair's_order": {"agree": 3, "disagree": 0}}, "HSE06-D3(BJ) against r²SCAN+rVV10": {"on_each_member's_sign": {"agree": 3, "disagree": 0}, "on_each_pair's_order": {"agree": 3, "disagree": 0}, "mean_difference": 0.0367, "mean_absolute_difference_as_percent_of_the_mean_size": 4.2, "mean_absolute_difference_in_changes_between_members_as_percent_of_their_mean_size": 10.3}, "rev-vdW-DF2 against r²SCAN+rVV10": {"on_each_member's_sign": {"agree": 3, "disagree": 0}, "on_each_pair's_order": {"agree": 3, "disagree": 0}, "mean_difference": -0.0167, "mean_absolute_difference_as_percent_of_the_mean_size": 1.9, "mean_absolute_difference_in_changes_between_members_as_percent_of_their_mean_size": 3.4}, "ωB97M-V against r²SCAN+rVV10": {"on_each_member's_sign": {"agree": 3, "disagree": 0}, "on_each_pair's_order": {"agree": 3, "disagree": 0}, "mean_difference": 0.147, "mean_absolute_difference_as_percent_of_the_mean_size": 16.7, "mean_absolute_difference_in_changes_between_members_as_percent_of_their_mean_size": 24.1}, "RPBE against r²SCAN+rVV10": {"on_each_member's_sign": {"agree": 3, "disagree": 0}, "on_each_pair's_order": {"agree": 3, "disagree": 0}, "mean_difference": 0.11, "mean_absolute_difference_as_percent_of_the_mean_size": 12.5, "mean_absolute_difference_in_changes_between_members_as_percent_of_their_mean_size": 69.0}}}, {"quantity": "the reaction energy, in eV", "methods_and_checks": ["Plane-wave PAW DFT on slabs in the DFT code, with no zero-point terms. A learned potential proposed the structures, r²SCAN+rVV10 converged them, and any other method is a single point on those. This sort of step missed our check against measurements. Against 4 measured apparent activation energies, of silanes with silica's OH and of water with Al–CH₃, with zero-point terms added, r²SCAN+rVV10 was off by 0.27 eV on average (31% of their mean size), and too low in 2. On the same structures the error was 0.26 eV (30%) in HSE06-D3(BJ), 0.28 eV (33%) in rev-vdW-DF2, 0.48 eV (56%) in RPBE. Of 5 differences over 0.3 eV between those cases, r²SCAN+rVV10 had the right sign in 3, and was off by 0.45 eV (55%) on average. One reference was measured in supercritical CO₂, and one is our slope through two measured rates. No barrier of a metal precursor, or on a nitride, was checked. As a rough test of energies, one molecule's ligand exchanges in r²SCAN+rVV10 released this share of a whole cycle's measured heat, which includes the film's condensation: 72% for Al₂O₃. RPBE has no dispersion term, so can put a state that dispersion binds, as it does a large adsorbed molecule, far too high. The methods' agreement is therefore also counted without it."], "members": [{"member": "0", "r²SCAN+rVV10": -2.67, "HSE06-D3(BJ)": -2.74, "rev-vdW-DF2": -2.47, "RPBE": -1.72, "ωB97M-V": -2.63}, {"member": "1", "r²SCAN+rVV10": -1.61, "HSE06-D3(BJ)": -1.55, "rev-vdW-DF2": -1.57, "RPBE": -1.92, "ωB97M-V": -1.61}, {"member": "2", "r²SCAN+rVV10": -0.01, "HSE06-D3(BJ)": -0.06, "rev-vdW-DF2": -0.04, "RPBE": -0.34, "ωB97M-V": 0.0}], "agreement": {"margin": 0.03, "all methods but RPBE": {"on_each_member's_sign": {"agree": 2, "disagree": 0, "too_close_to_tell": 1}, "on_each_pair's_order": {"agree": 3, "disagree": 0}}, "all methods": {"on_each_member's_sign": {"agree": 2, "disagree": 0, "too_close_to_tell": 1}, "on_each_pair's_order": {"agree": 2, "disagree": 1}}, "HSE06-D3(BJ) against r²SCAN+rVV10": {"on_each_member's_sign": {"agree": 2, "disagree": 0, "too_close_to_tell": 1}, "on_each_pair's_order": {"agree": 3, "disagree": 0}, "mean_difference": -0.02, "mean_absolute_difference_as_percent_of_the_mean_size": 4.2, "mean_absolute_difference_in_changes_between_members_as_percent_of_their_mean_size": 4.9}, "rev-vdW-DF2 against r²SCAN+rVV10": {"on_each_member's_sign": {"agree": 2, "disagree": 0, "too_close_to_tell": 1}, "on_each_pair's_order": {"agree": 3, "disagree": 0}, "mean_difference": 0.07, "mean_absolute_difference_as_percent_of_the_mean_size": 6.3, "mean_absolute_difference_in_changes_between_members_as_percent_of_their_mean_size": 8.6}, "ωB97M-V against r²SCAN+rVV10": {"on_each_member's_sign": {"agree": 2, "disagree": 0, "too_close_to_tell": 1}, "on_each_pair's_order": {"agree": 3, "disagree": 0}, "mean_difference": 0.0167, "mean_absolute_difference_as_percent_of_the_mean_size": 1.2, "mean_absolute_difference_in_changes_between_members_as_percent_of_their_mean_size": 1.5}, "RPBE against r²SCAN+rVV10": {"on_each_member's_sign": {"agree": 2, "disagree": 0, "too_close_to_tell": 1}, "on_each_pair's_order": {"agree": 2, "disagree": 1}, "mean_difference": 0.103, "mean_absolute_difference_as_percent_of_the_mean_size": 37.1, "mean_absolute_difference_in_changes_between_members_as_percent_of_their_mean_size": 48.1}}}]}